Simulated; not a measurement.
{"formula": "Y2SnSe4", "space_group": "Cmcm", "property": "band gap under pressure", "method": {"name": "r²SCAN+rVV10, from cells of slightly less and more volume with the shape and atoms relaxed, at 0 K", "program": "dft", "known_error": "In our tests of r²SCAN on nine mostly stiff crystals without moments, the gap's dE/d ln V was on average 1.0 eV from the measured one and its dE/dP 7 meV per GPa, though a soft crystal's error per GPa can be many times that."}, "notes": ["The slopes leave out spin–orbit coupling, which can change them.", "The remaining notes are on the crystal's structure and ground state.", "The gap in r²SCAN+rVV10 is typically 20 to 30% too narrow, by our tests."], "caution": "Some of these results are doubtful; see the notes after them.", "structure": {"cell": {"a": 4.073, "b": 13.429, "c": 13.965}, "sites": [["Y", "8f", 0, 0.3629, 0.066], ["Sn", "4c", 0, 0.1016, 0.25], ["Se", "4a", 0, 0, 0], ["Se", "4c", 0, 0.455, 0.25], ["Se", "8f", 0, 0.2711, 0.6174]], "relaxed_in": "r²SCAN+rVV10", "starting_structure": "a calculated one from the Alexandria database"}, "values": {"gap_slope_with_pressure_meV_per_GPa": -59.6, "gap_slope_with_log_volume_eV": 3.23, "least_direct_gap_slope_with_log_volume_eV": 3.97, "hydrostatic_bulk_modulus_GPa": 54.1}, "ground_state": {"method": "r²SCAN+rVV10", "program": "dft", "energy_above_hull_meV_per_atom": 38, "band_gap_eV": 1.17, "band_gap_with_spin_orbit_eV": 1.15, "magnetic_order": "none"}, "notes_on_the_results": {"notes": ["With 2% less and more volume (steps of 0.02 in ln V), and the shape and atoms relaxed, the pressure changes by +1.14 and −1.02 GPa, which is a bulk modulus of 54.1 GPa. Each 1% of volume changes a by 0.28%, b by 0.33% and c by 0.40%.", "The r²SCAN+rVV10 gap changes by −64 meV when squeezed and by +65 meV when stretched, so dE/d ln V is 3.23 eV and dE/dP is −59.6 meV per GPa.", "The least direct gap changes by −82 meV when squeezed and by +77 meV when stretched, so its dE/d ln V is 3.97 eV and its dE/dP is −73.4 meV per GPa.", "Its elastic constants didn't settle whether the structure is mechanically stable, and these results are for it with its symmetry kept."]}, "run_times": {"this_property": ["r²SCAN+rVV10 relaxation in a fixed cell, 6 runs (14 atoms, 96 k-points): from 13 s (4 steps) to 45 s (5 steps) on 16 vCPUs (Intel Xeon), summing to 2.5 min.", "r²SCAN+rVV10 single point with band energies, 3 runs (14 atoms, 24 k-points): from 4 s (bands at 32 k-points) to 8 s (bands at 33 k-points) on 16 vCPUs, summing to 20 s.", "Together these used 46 vCPU-minutes."]}}